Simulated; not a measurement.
{"formula": "CaMn2AsN", "space_group": "Cmcm", "property": "Bader charges", "method": {"name": "r²SCAN, with Bader's analysis of the density", "program": "our DFT code", "known_error": "In our tests on over 100 crystals, our DFT code's and VASP's mean charges of an element differed by 0.01 e in the median, and by about 0.3 e at most, in perchlorates, where our DFT code's match a calculation with all the electrons."}, "notes": ["A Bader charge is not an oxidation state: in a salt it's usually smaller, and in an alloy it also counts how the atoms share the space.", "Our own script averages the atoms' charges, and gives any maximum of the density on a bond between two like atoms of a non-metal or metalloid to those atoms.", "The remaining notes are on the crystal's structure and ground state.", "r²SCAN can choose the wrong magnetic order, or give one to a crystal that really has none."], "caution": "The crystal's structure or ground state is in some doubt; see the notes after the results.", "structure": {"cell": {"a": 3.763, "b": 11.662, "c": 7.257}, "sites": [["Ca", "4c", 0, 0.4666, 0.25], ["Mn", "8f", 0, 0.1573, 0.0527], ["As", "4c", 0, 0.7368, 0.25], ["N", "4a", 0, 0, 0]], "relaxed_in": "r²SCAN", "starting_structure": "a calculated one, made by putting other elements into a structure from the Materials Project or the Crystallography Open Database and relaxing it with the learned potential PET-OMat"}, "values": {"mean_charges_e": {"Ca": 1.47, "Mn": 0.83, "As": -1.44, "N": -1.7}, "mean_basin_volumes_Å3": {"Ca": 12.9, "Mn": 12.8, "As": 25.0, "N": 16.2}}, "ground_state": {"method": "r²SCAN", "program": "our DFT code", "energy_above_hull_meV_per_atom": 5, "magnetic_order": "antiferromagnetic"}, "notes_on_the_results": {"notes": ["The remaining notes are on the crystal's structure and ground state.", "Without a U, the gap in r²SCAN of a compound with moments on an open d shell can be several times too narrow."]}, "run_times": {"this_property": ["Our DFT code, r²SCAN single point with Bader charges (10 atoms, 240 k-points, spin-polarised): 84 s on 4 vCPUs (AMD EPYC)."]}}